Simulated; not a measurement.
{"formula": "Rh2CuSn", "space_group": "P4/mmm", "property": "plasma frequency and Fermi velocity", "method": {"name": "r²SCAN", "program": "The DFT code and BoltzTraP2 26.3.1", "known_error": "In our tests on 28 metals, its plasma frequencies missed the measured ones by 13% in the median and were mostly too high, most of all in the magnets Fe and FeSn, at 1.7 and 2.6 times the measured."}, "notes": ["BoltzTraP2 interpolated the bands from 315 irreducible k-points. The sums over the Fermi surface are at 300 K, without spin–orbit coupling. The plasma frequency is Drude's, unscreened. All electrons are taken to have one mean free path λ, which isn't calculated. Correlations that make electrons heavier are left out."], "structure": {"cell": {"a": 4.298, "c": 3.172}, "sites": [["Rh", "2e", 0, 0.5, 0.5], ["Cu", "1a", 0, 0, 0], ["Sn", "1c", 0.5, 0.5, 0]], "relaxed_in": "r²SCAN", "starting_structure": "a calculated one from the Open Quantum Materials Database"}, "values": {"plasma_frequency_eV": 3.68, "rms_fermi_velocity_1e5_m_per_s": 3.97, "resistivity_times_mean_free_path_1e-16_ohm_m2": 16.4, "lowest_plasma_frequency_eV": 3.52, "highest_plasma_frequency_eV": 3.98, "resistivity_times_mean_free_path_along_best_axis_1e-16_ohm_m2": 15.4, "resistivity_times_mean_free_path_along_worst_axis_1e-16_ohm_m2": 17.0}, "ground_state": {"method": "r²SCAN", "program": "dft", "energy_above_hull_meV_per_atom": 100, "magnetic_order": "none"}, "notes_on_the_results": {"notes": ["The plasma frequency is 3.52 eV in the ab plane and 3.98 along c, with a root mean square of 3.68. On their own k-mesh, these sums have 0.48 states per eV and atom at the Fermi level.", "The resistivity times λ is 17.0 × 10⁻¹⁶ Ω m² in the ab plane and 15.4 along c, with a harmonic mean of 16.4.", "The remaining notes are on the crystal's structure and ground state.", "The crystal lies 100 meV per atom above another structure of this formula, a measured one (COD 1525353) in space group Fm-3m."]}, "run_times": {"this_property": ["r²SCAN single point with band energies, 3 runs (4 atoms, 768 k-points): from 11 s (bands at 135 k-points) to 16 s (bands at 320 k-points) on 4 vCPUs (Intel Xeon), summing to 41 s.", "BoltzTraP2, band interpolation and Boltzmann transport, 2 runs (4 atoms, 5 bands): 5 s (135 irreducible k-points) and 6 s (315 irreducible k-points) on 4 vCPUs (AMD EPYC).", "Together these used 3.5 vCPU-minutes."]}}